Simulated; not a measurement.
{"formula": "BiMgRuO6", "space_group": "P-31c", "property": "phonon spectrum", "method": {"name": "harmonic phonons by finite displacements in r²SCAN", "program": "The DFT code for the forces and phonopy 4.13 for the interpolation, with our own scripts for the force constants and sums", "known_error": "In our tests of r²SCAN on magnetic insulators, mostly with a U, the highest optical frequency at Γ, without any longitudinal shift, was typically 1% from the measured one and at worst 35% (17 crystals), and the entropy, which lacks the spins' part, up to 22% too low (4)."}, "notes": ["The force constants are from frozen waves at 6 distinct wavevectors, on a superlattice that is at least 10 Å across.", "Its magnetic state has less symmetry than its space group, as has any distortion that comes with it, which can split modes, and where it makes two kinds of one named point, the softer is listed.", "The LO–TO splitting is from Born charges and ε∞ found by perturbation theory with PBEsol+U, on the crystal as relaxed in PBEsol+U, with a U of 3.5 eV on Ru, so the longitudinal modes and the highest frequency are less sure than the rest.", "The sums over the modes are given whether or not the crystal survives to each temperature, and leave out anharmonicity, thermal expansion and the spins' part.", "An instability between the calculated wavevectors could be missed, as could a weak one to a uniform strain.", "The Debye temperature is that of a Debye spectrum with the same mean frequency, and can lie far from the usual one, which rests on the sound waves.", "The dispersion's lines are in the reciprocal axes of the conventional cell, and run from Γ up to the wave that doubles the primitive cell. A point with * is interpolated, which is least sure for the lowest branches, and can make a real mode imaginary. At ζ = 0 the longitudinal modes have their shift for that direction. The moments make some equivalent directions unlike. Each line is only one of those, and its indices don't say which.", "The vibrations are calculated without spin–orbit coupling, which can shift them with such heavy atoms.", "The remaining notes are on the crystal's structure and ground state.", "The magnetic orders were compared without spin–orbit coupling, which is strong on Ru, and can change which is lowest.", "r²SCAN can choose the wrong magnetic order, or give one to a crystal that really has none."], "caution": "The crystal's structure or ground state is in some doubt; see the notes after the results.", "structure": {"cell": {"a": 5.284, "c": 8.852}, "sites": [["Bi", "2c", "1/3", "2/3", 0.25], ["Mg", "2b", 0, 0, 0], ["Ru", "2d", "2/3", "1/3", 0.25], ["O", "12i", 0.0273, 0.3596, 0.629]], "relaxed_in": "r²SCAN", "starting_structure": "a calculated one from the Alexandria database"}, "values": {"has_imaginary_modes": false, "highest_frequency_cm-1": 665, "optical_frequencies_at_gamma_cm-1": [58, 72, 73, 87, 132, 188, 189, 217, 217, 222, 234, 236, 242, 246, 265, 271, 271, 273, 277, 281, 303, 335, 342, 344, 353, 361, 384, 430, 432, 444, 455, 459, 462, 463, 465, 466, 467, 485, 488, 532, 539, 540, 554, 558, 560, 566, 588, 590, 639, 653, 665], "frequencies_at_zone_boundary_cm-1": {"A": [50, 50, 50, 50, 60, 60, 100, 100, 207, 207, 209, 209, 238, 238, 242, 242, 263, 263, 268, 268, 280, 280, 292, 292, 342, 342, 349, 349, 375, 375, 439, 439, 443, 443, 450, 450, 470, 470, 470, 470, 485, 485, 538, 538, 545, 545, 578, 578, 582, 582, 640, 640, 660, 660], "M": [56, 70, 76, 78, 115, 116, 131, 143, 186, 198, 201, 212, 213, 222, 229, 242, 242, 244, 252, 261, 265, 268, 283, 296, 314, 337, 342, 345, 384, 407, 413, 441, 449, 452, 458, 462, 472, 473, 474, 489, 520, 520, 522, 549, 551, 556, 557, 577, 580, 592, 618, 623, 639, 642], "L": [65, 65, 78, 78, 114, 114, 139, 139, 189, 191, 207, 207, 219, 221, 230, 232, 242, 242, 255, 258, 277, 282, 283, 286, 325, 329, 343, 344, 395, 395, 428, 431, 454, 455, 458, 463, 471, 472, 479, 485, 509, 510, 542, 544, 555, 558, 570, 571, 582, 584, 617, 621, 634, 639]}, "dispersion_cm-1": {"(ζ, 0, 0)": {"ζ = 0": [0, 0, 0, 58, 72, 73, 87, 132, 189, 197, 217, 218, 222, 234, 236, 242, 246, 269, 271, 273, 277, 281, 293, 303, 340, 344, 353, 354, 361, 384, 430, 440, 454, 457, 459, 462, 464, 466, 467, 485, 488, 525, 532, 539, 540, 555, 560, 565, 566, 589, 607, 639, 653, 665], "ζ = 1/4*": [44, 57, 62, 75, 96, 102, 109, 124, 188, 196, 208, 210, 222, 225, 230, 246, 249, 254, 259, 263, 273, 283, 286, 297, 324, 339, 348, 351, 383, 394, 420, 448, 453, 454, 460, 463, 467, 469, 475, 483, 497, 529, 536, 541, 547, 552, 555, 574, 575, 592, 611, 629, 645, 648], "ζ = 1/2": [57, 69, 78, 79, 115, 117, 132, 144, 186, 197, 200, 211, 214, 221, 230, 240, 244, 245, 255, 257, 268, 274, 281, 299, 312, 343, 343, 345, 382, 405, 418, 444, 449, 456, 459, 462, 472, 474, 479, 482, 508, 522, 537, 548, 551, 554, 557, 578, 582, 598, 610, 622, 630, 641]}, "(ζ, ζ, 0)": {"ζ = 0": [0, 0, 0, 58, 72, 73, 87, 132, 188, 198, 217, 218, 222, 234, 236, 242, 246, 266, 271, 273, 277, 281, 293, 303, 336, 344, 353, 356, 361, 384, 430, 434, 455, 457, 459, 462, 465, 466, 467, 485, 487, 528, 532, 539, 540, 557, 560, 565, 566, 589, 608, 639, 653, 665], "ζ = 1/3*": [69, 70, 73, 84, 115, 122, 135, 139, 193, 196, 202, 213, 219, 220, 229, 234, 238, 239, 259, 261, 265, 277, 282, 288, 325, 325, 344, 346, 387, 403, 423, 442, 448, 449, 455, 467, 467, 470, 484, 492, 516, 525, 528, 529, 556, 564, 570, 572, 581, 582, 618, 629, 632, 637], "ζ = 1/2": [57, 69, 78, 79, 115, 117, 132, 144, 186, 197, 200, 211, 214, 221, 230, 240, 244, 245, 255, 257, 268, 274, 281, 299, 312, 343, 343, 345, 382, 405, 418, 444, 449, 456, 459, 462, 472, 474, 479, 482, 508, 522, 537, 548, 551, 554, 557, 578, 582, 598, 610, 622, 630, 641]}, "(0, 0, ζ)": {"ζ = 0": [0, 0, 0, 58, 72, 73, 87, 132, 188, 189, 217, 217, 234, 236, 242, 246, 259, 265, 271, 271, 277, 281, 296, 303, 335, 342, 344, 353, 361, 384, 430, 432, 444, 455, 459, 462, 463, 466, 466, 467, 485, 488, 532, 540, 554, 557, 560, 566, 588, 590, 627, 639, 653, 665], "ζ = 1/4*": [27, 27, 40, 60, 66, 67, 88, 122, 195, 196, 215, 215, 235, 236, 243, 245, 265, 265, 267, 269, 272, 285, 295, 296, 337, 343, 345, 352, 366, 381, 432, 434, 445, 450, 452, 458, 464, 466, 470, 471, 485, 487, 533, 541, 546, 551, 569, 573, 586, 588, 633, 640, 655, 664], "ζ = 1/2": [50, 50, 50, 50, 60, 60, 100, 100, 207, 207, 209, 209, 238, 238, 242, 242, 263, 263, 268, 268, 280, 280, 292, 292, 342, 342, 349, 349, 375, 375, 439, 439, 443, 443, 450, 450, 470, 470, 470, 470, 485, 485, 538, 538, 545, 545, 578, 578, 582, 582, 640, 640, 660, 660]}}, "density_of_states": {"bin_width_cm-1": 40, "percent_of_modes": [0, 7, 4, 3, 4, 10, 11, 5, 7, 3, 4, 14, 5, 8, 8, 5, 2]}, "mean_frequency_cm-1": 358, "mean_frequency_by_element_cm-1": {"Bi": 135, "Mg": 245, "Ru": 263, "O": 430}, "debye_temperature_of_the_mean_frequency_K": 687, "widest_gap_cm-1": 37, "branch_groups": [{"branches": 8, "range_cm-1": [0, 144], "kinetic_energy_percent": {"Bi": 57, "Ru": 26, "O": 14}}, {"branches": 16, "range_cm-1": [181, 303], "kinetic_energy_percent": {"O": 46, "Mg": 34, "Ru": 13}}, {"branches": 26, "range_cm-1": [312, 598], "kinetic_energy_percent": {"O": 91}}, {"branches": 4, "range_cm-1": [605, 665], "kinetic_energy_percent": {"O": 94}}], "zero_point_energy_meV_per_atom": 66.6, "vibrational_free_energy_meV_per_atom": {"50 K": 66, "100 K": 65, "200 K": 56, "298 K": 41, "600 K": -44, "1000 K": -211}, "vibrational_entropy_J_per_K_mol_atoms": {"50 K": 1.4, "100 K": 4.5, "200 K": 12.0, "298 K": 18.8, "600 K": 33.8, "1000 K": 46.0}, "isochoric_heat_capacity_J_per_K_mol_atoms": {"50 K": 2.6, "100 K": 7.0, "200 K": 14.8, "298 K": 19.1, "600 K": 23.2, "1000 K": 24.3}, "isochoric_specific_heat_at_298_K_J_per_g_K": 0.399, "mean_on_site_force_constant_N_per_m": {"Bi": 384, "Mg": 91, "Ru": 569, "O": 193}, "rms_displacement_along_one_axis_at_298_K_Å": {"Bi": 0.074, "Mg": 0.085, "Ru": 0.063, "O": 0.081}, "rms_displacement_along_one_axis_at_0_K_Å": {"Bi": 0.03, "Mg": 0.055, "Ru": 0.031, "O": 0.055}, "rms_displacement_by_axis_at_298_K_Å": {"Bi": {"c": 0.092, "perpendicular to c": 0.063}, "Mg": {"c": 0.084, "perpendicular to c": 0.085}, "Ru": {"c": 0.071, "perpendicular to c": 0.059}, "O": {"c": 0.082, "perpendicular to c": 0.08}}}, "ground_state": {"method": "r²SCAN", "program": "dft", "energy_above_hull_meV_per_atom": 80, "magnetic_order": "antiferromagnetic", "kind_of_order_is_decided_in_this_method": false}, "notes_on_the_results": {"notes": ["The optical frequencies at Γ are without the shift of the longitudinal modes, which takes none above the highest.", "The zone's boundary is listed only where a wave doubles the cell. The softest mode there has 54% of its kinetic energy on Bi, 23% on Ru and 19% on O, and moves the atoms mostly perpendicular to c.", "The forces are those of its calculated antiferromagnetic order at 0 K.", "The remaining notes are on the crystal's structure and ground state.", "The magnetic order is undecided, since the states that were compared may fill their orbitals differently.", "The ground state's band edges weren't searched for again with spin–orbit coupling, so its gap with that may be too wide.", "Without a U, the gap in r²SCAN of a compound with moments on an open d shell can be several times too narrow."]}, "run_times": {"this_property": ["r²SCAN single point, 134 runs (spin-polarised): from 1.8 min (36 atoms, 128 k-points) to 12 min (72 atoms, 64 k-points) on 16 vCPUs, summing to 10 h.", "PBEsol+U single point (36 atoms, 24 k-points, spin-polarised): 53 s on 4 vCPUs (Intel Xeon).", "PBEsol+U single point, 2 runs (36 atoms, spin-polarised): 26 s (90 k-points) and 30 s (96 k-points) on 16 vCPUs (Intel Xeon).", "PBEsol+U relaxation (36 atoms, 54 k-points, spin-polarised, 6 steps): 34 s on 16 vCPUs (Intel Xeon).", "PBEsol+U single point with band energies, 2 runs (36 atoms, 90 k-points, spin-polarised): 25 s (bands at 21 k-points) and 81 s (bands at 104 k-points) on 16 vCPUs (Intel Xeon).", "PBEsol+U DFPT permittivity and Born charges with their ground state (36 atoms, 90 k-points, further k-points of its own for the field's response, spin-polarised): 7.0 min on 16 vCPUs (Intel Xeon).", "phonopy, phonon spectrum and thermal properties from given force constants (18 atoms): 18 s on 4 vCPUs (Intel Xeon).", "phonopy, phonon density of states from given force constants (18 atoms): 8 s on 4 vCPUs (Intel Xeon).", "phonopy, phonon dispersion from given force constants (18 atoms): 2 s on 4 vCPUs (Intel Xeon).", "Together these used 170 vCPU-hours."]}}